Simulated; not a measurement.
{"formula": "CuAl2S4", "space_group": "I-42m", "property": "electric field gradients and quadrupole couplings", "method": {"name": "r²SCAN", "program": "dft", "known_error": "In our tests on 74 crystals, none a known magnet or with a U, 83 quadrupole couplings lay typically 10% from the measured ones, but small ones can be far off, and in four salts with nearly degenerate d orbitals Fe's Mössbauer splittings were mostly 1.6 to 3 times too large."}, "notes": ["The gradients are for atoms at rest. Vzz is the tensor's principal value of largest size. A coupling is the size of eQVzz/h, for the isotope's tabulated quadrupole moment Q (Stone, IAEA, INDC(NDS)-0833, 2021).", "The gradients are those of the magnetic state, whose order, uneven filling of the orbitals or slight distortion can give a site a gradient or an asymmetry that the structure's symmetry forbids. Where it makes a site's atoms differ, the largest is given. An NQR line leaves out the hyperfine field of that order, which would split it.", "The remaining notes are on the crystal's structure and ground state.", "r²SCAN can give a metal moments that are too large, or that the real one lacks, and can choose the wrong order."], "caution": "Some of these results are doubtful; see the notes after them.", "values": {"sites": {"Cu": {"Vzz_1e21_V_per_m2": 2.45, "asymmetry": 0.0, "Vzz_axis": "along c", "isotope": "63Cu", "quadrupole_coupling_size_MHz": 13.0, "highest_NQR_line_MHz": 6.52}, "Al": {"Vzz_1e21_V_per_m2": 0.02}, "S": {"Vzz_1e21_V_per_m2": -4.67, "asymmetry": 0.18, "isotope": "33S", "quadrupole_coupling_size_MHz": 7.84, "highest_NQR_line_MHz": 3.94}}}, "structure": {"cell": {"a": 5.079, "c": 11}, "sites": [["Cu", "2a", 0, 0, 0], ["Al", "4d", 0, 0.5, 0.25], ["S", "8i", 0.2448, 0.2448, 0.3749]], "relaxed_in": "r²SCAN", "starting_structure": "a calculated one from the Alexandria database"}, "ground_state": {"method": "r²SCAN", "program": "dft", "energy_above_hull_meV_per_atom": 75, "magnetic_order": "ferromagnetic", "kind_of_order_is_decided_in_this_method": false}, "notes_on_the_results": {"notes": ["By Löwdin's projections, Cu's d orbitals hold 9.60 electrons, and dxy + dx²−y² − (dxz + dyz)/2 − dz² is +0.13, with z along the axis of Vzz. These counts move charge from anions to cations, so they compare only between sites with like neighbours, and to about 0.03 electron. A positive imbalance makes Vzz more positive, but uneven p orbitals, which aren't counted, often outweigh it.", "At Al and S, a coarser mesh of k-points may change the gradient by up to a quarter, or by 0.04 × 10²¹ V/m² where it is small.", "At Al the asymmetry comes out as 0.00, and 27Al's coupling and highest NQR line as 0.055 and 0.017 MHz. Only Vzz is given as a value, and it shows only that the gradient is near zero, since in a metal so small a one may be mostly the k-mesh's noise.", "The remaining notes are on the crystal's structure and ground state.", "Another structure of this formula, one from OQMD in space group Fd-3m, lies 28 meV per atom below the crystal.", "The magnetic order is undecided, since the lowest states are too close to rank with confidence."]}, "run_times": {"this_property": ["r²SCAN single point with electric field gradients, 2 runs (7 atoms, spin-polarised): 15 s (1,600 k-points) and 37 s (3,200 k-points) on 16 vCPUs (AMD EPYC).", "r²SCAN single point (7 atoms, 600 k-points, spin-polarised): 49 s on 4 vCPUs (AMD EPYC).", "Together these used 17 vCPU-minutes."]}}